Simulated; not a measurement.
{"material": "amorphous Si₄₂N₃₂H₂₆ at 2.024 g/cm³", "nominal_atomic_percent": {"H": 26.0, "N": 32.0, "Si": 42.0}, "how_its_cells_were_made": "Learned potentials (NEPs) cooled 6 melts of about 123 atoms (starting temperature 3400 to 4000 K) at 7.5 to 33 K/ps, at the stated density. Of several coolings of each, the amorphous one of lowest energy was annealed by the learned potential PET-MAD. The amorphous ones were 4 from NEP89 and 2 from the NEP fitted to PBEsol. VASP, in r²SCAN+rVV10 without spin, then relaxed each glass's atoms at 0 K. Springs hindered gas molecules from forming while it was hot. The density is an input. So fast a quench leaves far more dangling bonds than a real film has, and the composition may really crystallise or unmix.", "cell": "Number 3 of 6. One cell's values scatter about the glass's.", "atoms_in_the_cell": {"H": 32, "N": 40, "Si": 52}, "structure": {"method": "A learned potential's quench, last relaxed in r²SCAN+rVV10 by our DFT code.", "cubic_cell_side_angstrom": 11.898, "positions_angstrom": {"H": [[1.69, 9.35, 10.68], [8.8, 3.71, 2.15], [4.83, 2.85, 10.91], [11.32, 11.39, 9.27], [10.1, 0.11, 11.25], [11.08, 5.13, 11.8], [8.48, 1.54, 11.69], [5.32, 10.78, 7.9], [10.87, 4.74, 10.09], [0.62, 3.14, 10.75], [2.14, 2.11, 0.46], [3.64, 10.22, 10.85], [7.37, 4.04, 7.56], [11.52, 10.26, 11.34], [10.22, 2.39, 10.74], [11.89, 9.14, 5.13], [6.9, 10.99, 11.32], [4.33, 8.61, 8.18], [2.46, 2.21, 9.44], [11.2, 7.2, 0.69], [2.74, 3.16, 3.25], [0.91, 4.78, 2.73], [1.37, 0.86, 4.97], [0.9, 0.63, 10.91], [1.62, 2.24, 6.76], [9.53, 9.2, 5.36], [11.3, 1.53, 6.61], [8.53, 5.44, 0.98], [6.72, 1.04, 7.82], [10.57, 11.88, 5.47], [10.19, 11.57, 3.9], [3.9, 1.56, 7.2]], "N": [[0.77, 4.7, 3.74], [3.47, 5.62, 4.61], [6.87, 8.88, 8.93], [5.46, 4.74, 9.24], [5.35, 6.27, 6.69], [8.7, 8.29, 0.64], [1.5, 8.49, 1.25], [9.04, 0.8, 8.97], [10.95, 11.75, 4.55], [11.08, 9.57, 0.03], [10.22, 3.17, 8.31], [10.13, 7.3, 10.29], [5.55, 7.32, 3.98], [9.22, 9.93, 9.88], [10.98, 3.94, 5.8], [7.57, 5.72, 0.89], [9.27, 8.17, 7.68], [7.81, 3.24, 9.99], [3.37, 4.16, 6.9], [3.81, 9.17, 2.78], [8.13, 10.77, 7.15], [1.05, 4.36, 8.56], [8.73, 1.83, 6.31], [1.13, 5.84, 6.21], [1.42, 7.4, 3.8], [5.77, 7.82, 1.14], [10.91, 8.62, 2.7], [6.62, 2.95, 0.92], [10.65, 5.85, 7.81], [10.57, 6.88, 5.09], [3.4, 7.32, 11.25], [6.18, 8.94, 6.26], [2.9, 4.54, 10.59], [3.53, 6.6, 2.08], [1.02, 6.8, 10.73], [7.98, 6.96, 5.33], [7.91, 6.1, 9.07], [5.08, 5.24, 0.17], [3.11, 6.31, 8.55], [5.62, 4.72, 2.88]], "Si": [[6.25, 7.35, 5.57], [1.85, 0.68, 0.16], [6.19, 0.41, 4.98], [7.99, 0.47, 3.04], [8.11, 0.63, 7.51], [11.32, 6.5, 11.31], [3.83, 11.34, 11.82], [6.7, 7.31, 9.7], [11.73, 8.06, 4.15], [0.25, 0.97, 3.99], [11.29, 5.61, 6.22], [3.04, 2.5, 6.42], [2.55, 6.18, 10.2], [5.58, 9.32, 7.86], [4.61, 4.29, 10.7], [1.87, 8.15, 11.5], [6.28, 1.34, 1.7], [2.54, 7.95, 2.54], [2.15, 5.22, 7.52], [7.57, 9.96, 3.37], [3.42, 10.78, 2.23], [5.99, 0.27, 11.52], [4.44, 6.78, 0.6], [7.17, 4.5, 8.95], [9.71, 8.79, 11.16], [9.32, 2.42, 9.57], [5.52, 8.6, 2.76], [7.12, 10.3, 5.68], [1.77, 5.86, 4.59], [7.79, 2.19, 4.81], [11.23, 4.49, 8.7], [7.23, 7.33, 0.28], [9.95, 11.51, 9.86], [0.04, 9.46, 1.53], [1.11, 11.53, 2.15], [10.27, 2.6, 6.7], [4.91, 6.25, 8.43], [9.28, 7.9, 6.0], [1.78, 3.45, 9.88], [4.52, 4.96, 5.86], [5.72, 3.59, 4.3], [11.47, 3.47, 4.13], [6.28, 4.6, 1.28], [3.66, 2.42, 4.16], [7.21, 2.25, 11.32], [9.16, 8.34, 2.39], [4.64, 0.61, 3.23], [9.49, 6.79, 8.73], [8.39, 9.52, 8.4], [4.56, 6.02, 3.34], [8.97, 6.33, 3.97], [9.21, 3.89, 3.57]]}}, "density": {"method": "It's an input.", "g_per_cm3": 2.02}, "pressure": {"method": "The static pressure at that density, in r²SCAN+rVV10 by our DFT code.", "known_error": "It was within 1.5 GPa of VASP's in 19 films. It depends on the quench, and isn't a prediction of a deposited film's stress.", "gpa": -3.5}, "thermal_conductivity": {"method": "Calculated by the harmonic theory of Allen and Feldman, in r²SCAN+rVV10 without spin, by our plane-wave PAW DFT code. That relaxed the cell's atoms again at its volume, to 0.003 eV/Å, and found its force constants by perturbation theory, at 500 eV and the k-point (¼, ¼, ¼). They were interpolated to 4×4×4 wavevectors, with the long-ranged forces of the Born charges. A mode's diffusivity sums its couplings to the others by the heat flux, and we gave that sum's delta function a Gaussian's standard deviation of 1.5 meV, which is four spacings of the lower half of the modes. The modes have Bose–Einstein statistics, and the structure is frozen at every temperature. Anharmonicity, the long free paths of sound waves, any electrons' heat and a film's interfaces are left out.", "known_error": "It failed its check, and can read far too low. For 17 films of silicon nitride, silicon and carbon at room temperature, it gave a median 0.7 of the measured value, and 0.4 to 1.0 for eight in ten. It told them apart no better than one constant does. Hydrogenated silicon came out at a third of the measured value, and a bulk diamond-like carbon at under a tenth. Three carbon films read 0.8 to 1.5 at room temperature, and 0.4 to 0.9 at 100 K.", "at_300_k_w_per_m_k": 0.71, "along_x_y_and_z_at_300_k_w_per_m_k": [0.744, 0.639, 0.748], "by_temperature_w_per_m_k": {"100 K": 0.325, "150 K": 0.473, "200 K": 0.578, "250 K": 0.654, "300 K": 0.71, "400 K": 0.786, "500 K": 0.831, "600 K": 0.859}}, "dielectric_response": {"method": "Perturbation theory in r²SCAN+rVV10 by our DFT code, on a shifted 2×2×2 mesh, with the ions' part from the harmonic modes at Γ. One soft mode can dominate that part in a cell.", "known_error": "These weren't checked against measurements, and defect levels in a quenched cell's gap can inflate them. In 16 cells the electronic constant was a median 7% above that of a method in VASP, and the static one 11%.", "electronic_dielectric_constant": 4.71, "static_dielectric_constant": 7.17, "mean_born_charges_e": {"H": -0.33, "N": -2.54, "Si": 2.16}}, "run_times": ["r²SCAN+rVV10 relaxation, perturbation theory with a field and Allen–Feldman sums in our DFT code (124 atoms): 1,890 s on 16 vCPUs (AMD EPYC)."]}